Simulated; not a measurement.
{"material": "ZrO2 with uncompensated vacancies on 3.12% of the O sites, as a (001) film at 0% biaxial strain", "series": ["ZrO2 with n uncompensated anion vacancies, in a cell of 32 formula units, as a (001) film at 0% strain: the number n changes", "Fluorite oxides with 2 uncompensated anion vacancies, in a cell of 32 formula units, as a (001) film at 0% strain: the host changes", "ZrO2 with 2 uncompensated anion vacancies, in a cell of 32 formula units, as a (001) film: the strain changes"], "method": "Plane-wave PAW DFT in our DFT code, with static nuclei, in a neutral periodic cell of 32 formula units, Zr32O62. Structures were searched with the learned potential PET-MAD, which also proposed the steps, and relaxed on r²SCAN+rVV10's forces at the k-point (¼, ¼, ¼). Values in r²SCAN, PBEsol and LDA are each relaxed again in that functional, on its own lattice, and HSE06's are single points on the r²SCAN+rVV10 structures. Energies, gaps and charges are taken on four k-points that include Γ, after a search for lower electronic states, which also tries spin in the main method, and in the others if the gap is narrow. A gap is between the last filled and the first empty level there, a defect's included. The smooth cutoff is centred at 570 eV, or 510 eV in HSE06. The film is a bulk cell with no surfaces, whose plane is held at this strain from the same composition's stress-free polar phase (positive is tensile). It can stretch and shear out of that plane. The polar phase's long axis is a, its polar and spacer layers alternate along b, and its polar axis is c. Space groups are those of the pure oxides. The starting state was tested for a plateau by relaxing its atoms further, towards 0.001 eV/Å, and then its cell if they moved, and any fall of over 0.5 meV per formula unit was kept. The reversed states and any minimum on a route weren't tested so. Coordinations are Hoppe's effective ones, with their weighted bond lengths. The dopants' and vacancies' sites aren't searched again in the reversed state, so it can differ in energy. Uniform reversal is a climbing elastic band on which the rows of anions along c are held in step, as is the ions' net shift along a and b. The atoms are otherwise free. A barrier is its top over the starting state. That top wasn't tested for a second unstable direction, so a lower way may lie beside it. The polarisation is half the charge that a reversal moves along c, by Berry phases. Those phases, and the images' and the reversed state's energies, are at (¼, ¼, ¼). The steepest slope is the field along c at which the band's own path would run downhill throughout. Nothing is relaxed in a field, so it only estimates the intrinsic coercive field. Real films switch by nuclei and moving walls, at lower fields. The free path holds no atoms, and its barrier depends on the cell's size. It was searched with PET-MAD, on which its way between the saddles rests. The other methods have only the saddle that is highest in the main one. PET-MAD would relax an uncompensated vacancy as a charged one, so it searched with those filled, and DFT refined the summits with them empty. So a path that begins at such a vacancy wasn't looked for.", "known_errors": ["The checks against measurements give mean differences, for r²SCAN+rVV10 unless another method is named. Our marks were set beforehand. A value's is in brackets, and changes between compositions or stresses have to be within 50% of their size, with 80% going the right way.", "The polarisation by the tetragonal route, against spontaneous ones inferred from Y-doped HfO2 films: 12% off on 3 values (mark 20%). This met our marks.", "That polarisation, against √3 times the remanent one of (111) HfO2 films with Ce, Y or Zr: 2.1 times as large on 5 values (mark 20%); the changes are 46% off; 2 of 2 go the right way. This missed our marks. A remanent value counts only the part of a film that is polar and switches.", "The steepest slope of a uniform reversal's energy against its polarisation, on the route where it's least, against the coercive fields along c of (111) HfO2 films with Ce, Y or Zr: 7.7 times as large on 5 values (mark 50%). This missed our marks. Films switch by nuclei and moving walls.", "Barriers have no measured values. Other dopants weren't checked, nor the effects of vacancies or strain.", "VASP's r²SCAN+rVV10 differs by 4% on 22 barriers (of 74 meV per formula unit on average).", "In undoped crystals, on 24 barriers (of 106 meV per formula unit on average), the differences from the RPA are 5% for r²SCAN+rVV10, 7% for r²SCAN, 5% for PBEsol, 9% for LDA and 12% for HSE06.", "The free path is searched twice, the second time harder, and the lower sound one is kept. ", "Our DFT code warns that the Berry phases' mesh is coarse, but 2×2×4 k-points changed 15 polarisations by 0.3% at most.", "Another quasi-random arrangement of the dopants changed 48 uniform barriers by 11% on average, and 37 meV per formula unit at most."], "doubts": ["Some of these results are doubtful; see the notes after them."], "starting_state": {"r²SCAN+rVV10": {"a_b_c_A": [5.269, 5.063, 5.063], "volume_per_cation_site_A3": 33.77, "by_element": {"Zr": {"coordination": 6.5, "bond_A": 2.144, "bader_charge_e": 2.61}, "O": {"coordination": 3.4, "bond_A": 2.143, "bader_charge_e": -1.35}}, "mean_anion_shifts_from_fluorite_A": {"tetragonal_along_a": 0.368, "polar_along_c": 0.307, "antipolar_along_c": 0.301}, "mean_stress_in_the_plane_GPa": 0.0}, "gap_eV": {"r²SCAN+rVV10": 1.6, "HSE06": 2.22}}, "uniform_reversal": {"by the tetragonal structure": {"motion": "The threefold oxygens go back through their fluorite sites, and the same layers end polar.", "barrier_meV_per_formula_unit": {"r²SCAN+rVV10": 45.4, "r²SCAN": 43.4, "PBEsol": 46.6, "LDA": 45.4, "HSE06": 42.7}, "polarisation_uC_per_cm2": {"r²SCAN+rVV10": 55.7, "r²SCAN": 53.7, "PBEsol": 56.8, "LDA": 58.9}, "steepest_slope_as_a_field_there_and_back_MV_per_cm": {"r²SCAN+rVV10": [11.0, 11.1], "r²SCAN": [10.6, 10.6], "PBEsol": [11.3, 11.3], "LDA": [11.6, 11.5]}, "reversed_state's_energy_meV_per_formula_unit": {"r²SCAN+rVV10": 0.1, "r²SCAN": 0.1, "PBEsol": 0.2, "LDA": 0.2}, "r²SCAN+rVV10": {"tetragonal_minimum": "yes", "anions'_mean_travel_against_the_cations_A": 0.614, "effective_charge_of_an_anion_over_that_travel_e": -1.98, "images": {"charge_switched_uC_per_cm2": [0.0, 2.9, 6.7, 12.3, 20.5, 31.3, 40.2, 49.1, 56.1, 70.0, 80.7, 89.6, 96.7, 101.9, 105.4, 108.8, 111.4], "energy_meV_per_formula_unit": [0.0, 1.2, 5.9, 17.5, 35.6, 45.6, 40.6, 33.1, 30.8, 39.2, 45.4, 38.1, 23.4, 11.5, 5.0, 1.2, 0.1], "largest_force_left_eV_per_A": 0.05}}, "top": {"r²SCAN+rVV10": {"a_b_c_A": [5.269, 5.063, 5.091], "angles_deg": [89.9, 90.2, 90.0], "volume_per_cation_site_A3": 33.95, "by_element": {"Zr": {"coordination": 6.1, "bond_A": 2.134, "bader_charge_e": 2.62}, "O": {"coordination": 3.2, "bond_A": 2.133, "bader_charge_e": -1.35}}, "mean_anion_shifts_from_fluorite_A": {"tetragonal_along_a": 0.313, "polar_along_c": 0.127, "antipolar_along_c": 0.099}, "mean_stress_in_the_plane_GPa": 0.2}, "gap_eV": {"r²SCAN+rVV10": 1.33, "HSE06": 1.97}}}, "with the layers changing roles": {"motion": "The spacer layers turn polar as the polar ones turn into spacers. Halfway is the Pbcn structure, or the tetragonal one where the antipolar shift vanishes.", "barrier_meV_per_formula_unit": {"r²SCAN+rVV10": 45.5, "r²SCAN": 43.5, "LDA": 45.4, "HSE06": 42.9}, "polarisation_uC_per_cm2": {"r²SCAN+rVV10": 54.9, "r²SCAN": 52.6, "PBEsol": 55.9, "LDA": 57.9}, "steepest_slope_as_a_field_there_and_back_MV_per_cm": {"r²SCAN": [10.7, 7.2], "LDA": [11.5, 8.0]}, "reversed_state's_energy_meV_per_formula_unit": {"r²SCAN+rVV10": 14.0, "r²SCAN": 14.1, "PBEsol": 12.9, "LDA": 11.4}, "no_field": "In r²SCAN+rVV10 and PBEsol the band takes another way, or is too irregular for one.", "antipolar_shift_near_halfway_A": {"r²SCAN+rVV10": 0.0, "r²SCAN": 0.01, "PBEsol": 0.02, "LDA": 0.01}, "r²SCAN+rVV10": {"anions'_mean_travel_against_the_cations_A": 0.586, "effective_charge_of_an_anion_over_that_travel_e": -2.04, "images": {"charge_switched_uC_per_cm2": [0.0, 6.3, 12.7, 19.2, 26.2, 31.4, 32.1, 58.4, 80.5, 74.4, 80.4, 89.7, 96.5, 103.1, 109.8], "energy_meV_per_formula_unit": [0.0, 5.2, 18.1, 32.9, 43.3, 45.7, 45.6, 32.0, 44.0, 42.2, 44.0, 38.2, 28.3, 18.4, 14.0], "largest_force_left_eV_per_A": 0.07}}, "top": {"r²SCAN+rVV10": {"a_b_c_A": [5.269, 5.063, 5.09], "angles_deg": [90.0, 90.2, 90.0], "volume_per_cation_site_A3": 33.95, "by_element": {"Zr": {"coordination": 6.1, "bond_A": 2.134, "bader_charge_e": 2.62}, "O": {"coordination": 3.2, "bond_A": 2.134, "bader_charge_e": -1.35}}, "mean_anion_shifts_from_fluorite_A": {"tetragonal_along_a": 0.312, "polar_along_c": 0.126, "antipolar_along_c": 0.098}, "mean_stress_in_the_plane_GPa": 0.2}, "gap_eV": {"r²SCAN+rVV10": 1.35, "HSE06": 1.98}}}, "across the cation planes": {"motion": "The threefold oxygens go on through a plane of cations, by the Pbcm structure. That moves charge the opposite way to the other two routes.", "barrier_meV_per_formula_unit": {"r²SCAN+rVV10": 110.8, "r²SCAN": 126.9, "PBEsol": 114.3, "LDA": 104.7, "HSE06": 147.9}, "polarisation_uC_per_cm2": {"r²SCAN+rVV10": 64.4, "r²SCAN": 66.0, "PBEsol": 64.0, "LDA": 63.6}, "steepest_slope_as_a_field_there_and_back_MV_per_cm": {"r²SCAN+rVV10": [12.4, 12.2], "r²SCAN": [13.6, 13.5], "PBEsol": [13.0, 13.1], "LDA": [12.5, 12.4]}, "reversed_state's_energy_meV_per_formula_unit": {"r²SCAN+rVV10": 2.0, "r²SCAN": 2.0, "PBEsol": 2.4, "LDA": 2.5}, "r²SCAN+rVV10": {"anions'_mean_travel_against_the_cations_A": 0.692, "effective_charge_of_an_anion_over_that_travel_e": -2.02, "images": {"charge_switched_uC_per_cm2": [0.0, 7.9, 18.0, 31.2, 47.0, 64.7, 81.9, 97.6, 110.7, 120.9, 128.7], "energy_meV_per_formula_unit": [0.0, 6.9, 29.0, 63.0, 96.3, 110.8, 97.0, 64.5, 30.8, 9.0, 2.0], "largest_force_left_eV_per_A": 0.06}}, "top": {"r²SCAN+rVV10": {"a_b_c_A": [5.269, 5.063, 4.89], "volume_per_cation_site_A3": 32.61, "by_element": {"Zr": {"coordination": 6.0, "bond_A": 2.131, "bader_charge_e": 2.6}, "O": {"coordination": 3.1, "bond_A": 2.12, "bader_charge_e": -1.34}}, "mean_anion_shifts_from_fluorite_A": {"tetragonal_along_a": 0.393, "polar_along_c": 0.633, "antipolar_along_c": 0.633}, "mean_stress_in_the_plane_GPa": -0.4}, "gap_eV": {"r²SCAN+rVV10": 1.89, "HSE06": 2.51}}}}, "easiest_uniform_route": {"r²SCAN+rVV10": "by the tetragonal structure or with the layers changing roles (within 2 meV)", "r²SCAN": "by the tetragonal structure or with the layers changing roles (within 2 meV)", "LDA": "by the tetragonal structure or with the layers changing roles (within 2 meV)", "HSE06": "by the tetragonal structure or with the layers changing roles (within 2 meV)"}, "lowest_free_path_found": {"search": "PET-MAD relaxed 14 paths, towards 3 reversed states. The one that was kept, by its r²SCAN+rVV10 top, began as the route across the cation planes, taken by single rows of oxygen. It has 8 high summits in PET-MAD, of which r²SCAN+rVV10 refined 2.", "barrier_meV_per_formula_unit": {"r²SCAN+rVV10": 35.2, "r²SCAN": 36.7, "PBEsol": 32.7, "LDA": 34.4, "HSE06": 40.4}, "PET-MAD": {"deepest_well_on_the_way_under_both_polar_states_meV_per_formula_unit": 13}, "r²SCAN+rVV10": {"barrier_eV_per_cell": 1.13, "barrier_over_the_lowest_uniform_one": 0.78, "rows_of_oxygen_at_the_top": {"under a fifth of the way": 0, "on their way": 4, "over four fifths of the way": 4}}, "top": {"r²SCAN+rVV10": {"a_b_c_A": [5.269, 5.063, 5.059], "angles_deg": [87.5, 90.0, 90.0], "volume_per_cation_site_A3": 33.71, "by_element": {"Zr": {"coordination": 6.4, "bond_A": 2.142, "bader_charge_e": 2.61}, "O": {"coordination": 3.4, "bond_A": 2.139, "bader_charge_e": -1.35}}, "mean_anion_shifts_from_fluorite_A": {"tetragonal_along_a": 0.321, "polar_along_c": 0.871, "antipolar_along_c": 0.866}, "mean_stress_in_the_plane_GPa": 0.4}, "gap_eV": {"r²SCAN+rVV10": 1.53, "HSE06": 2.12}}}, "changes": {"from": "ZrO2 with uncompensated vacancies on 3.12% of the O sites, stress-free", "the barrier to uniform reversal by the tetragonal structure, in meV per formula unit": {"r²SCAN+rVV10": 1.7, "r²SCAN": 1.4, "PBEsol": 2.3, "LDA": 3.2, "HSE06": 1.2, "methods_agree_on_the_sign": "too close to tell"}, "the barrier to uniform reversal across the cation planes, in meV per formula unit": {"r²SCAN+rVV10": 1.4, "r²SCAN": 1.5, "PBEsol": 1.5, "LDA": 2.2, "HSE06": 0.9, "methods_agree_on_the_sign": "too close to tell"}, "the barrier on the lowest free path found, in meV per formula unit": {"r²SCAN+rVV10": -8.0, "PBEsol": -11.1, "HSE06": -0.7, "methods_agree_on_the_sign": "too close to tell among these, but there is no value in r²SCAN and LDA", "note": "The other case's record lists a doubt on this. The two paths lead to different reversed states, by different routes, which the methods can rank differently."}, "the polarisation that reverses by the tetragonal structure, in μC/cm²": {"r²SCAN+rVV10": 0.1, "r²SCAN": 0.0, "PBEsol": 0.0, "LDA": 0.0, "methods_agree_on_the_sign": "too close to tell"}, "the polarisation that reverses across the cation planes, in μC/cm²": {"r²SCAN+rVV10": -0.1, "r²SCAN": 0.1, "PBEsol": -0.1, "LDA": 0.0, "methods_agree_on_the_sign": "too close to tell"}}, "r²SCAN+rVV10_structure_at_the_top_by_the_tetragonal_structure": {"cell_A": [[10.537, 0.0, 0.0], [0.0, 10.126, 0.0], [-0.043, 0.023, 10.182]], "fractional_positions": {"Zr": "0.0055 0.0030 0.0141; 0.0087 0.0032 0.5102; 0.9911 0.2514 0.2666; 0.9930 0.2456 0.7618; 0.0080 0.5020 0.0113; 0.0088 0.5051 0.5132; 0.9930 0.7489 0.2625; 0.9941 0.7466 0.7621; 0.2461 0.0049 0.2601; 0.2426 0.0015 0.7619; 0.2519 0.2430 0.0169; 0.2590 0.2410 0.5043; 0.2437 0.5017 0.2610; 0.2440 0.4991 0.7620; 0.2576 0.7450 0.0098; 0.2566 0.7468 0.5107; 0.5065 0.0043 0.0105; 0.5074 0.9984 0.5142; 0.4944 0.2482 0.2612; 0.4902 0.2467 0.7594; 0.5062 0.5022 0.0098; 0.5054 0.5013 0.5120; 0.4919 0.7476 0.2597; 0.4927 0.7451 0.7627; 0.7421 0.0018 0.2633; 0.7446 0.0010 0.7628; 0.7586 0.2482 0.0118; 0.7538 0.2472 0.5144; 0.7416 0.5051 0.2615; 0.7446 0.5014 0.7623; 0.7588 0.7459 0.0102; 0.7562 0.7451 0.5133", "O": "0.1090 0.1319 0.3838; 0.1462 0.1351 0.6414; 0.1026 0.1384 0.8995; 0.0928 0.3785 0.1537; 0.1602 0.3893 0.4085; 0.0837 0.3939 0.6655; 0.1646 0.3919 0.9124; 0.1461 0.6324 0.1407; 0.1034 0.6350 0.3902; 0.1484 0.6347 0.6403; 0.1036 0.6337 0.8911; 0.0864 0.8978 0.1657; 0.1621 0.8899 0.4123; 0.0871 0.8903 0.6594; 0.1606 0.8882 0.9077; 0.3931 0.1133 0.1456; 0.3953 0.1195 0.6302; 0.3520 0.1179 0.8881; 0.3400 0.3626 0.1567; 0.4109 0.3548 0.4097; 0.3377 0.3625 0.6551; 0.4129 0.3631 0.9042; 0.3967 0.6156 0.1385; 0.3532 0.6159 0.3891; 0.3983 0.6178 0.6384; 0.3547 0.6182 0.8879; 0.3355 0.8575 0.1567; 0.4090 0.8677 0.4023; 0.3397 0.8641 0.6563; 0.4113 0.8627 0.9068; 0.6490 0.1346 0.1395; 0.5954 0.1282 0.3885; 0.6467 0.1282 0.6389; 0.6020 0.1341 0.8888; 0.5888 0.3917 0.1567; 0.6596 0.3848 0.4044; 0.5898 0.3834 0.6546; 0.6631 0.3892 0.9085; 0.6470 0.6373 0.1404; 0.6013 0.6308 0.3894; 0.6470 0.6282 0.6385; 0.6052 0.6332 0.8893; 0.5851 0.8927 0.1605; 0.6617 0.8856 0.4079; 0.5906 0.8833 0.6591; 0.6615 0.8900 0.9111; 0.9039 0.1218 0.1408; 0.8513 0.1194 0.3905; 0.8975 0.1144 0.6405; 0.8527 0.1164 0.8907; 0.8394 0.3655 0.1583; 0.9102 0.3637 0.4126; 0.8364 0.3574 0.6610; 0.9128 0.3608 0.9086; 0.8979 0.6194 0.1393; 0.8532 0.6188 0.3893; 0.8970 0.6158 0.6402; 0.8548 0.6151 0.8898; 0.8378 0.8651 0.1559; 0.9107 0.8640 0.4074; 0.8379 0.8591 0.6589; 0.9114 0.8599 0.9071"}}, "notes_on_the_results": {"doubts": ["In PBEsol, the top of the route with the layers changing roles didn't settle, so it has no value there."]}, "run_times": ["tighter r²SCAN+rVV10 relaxations of the phases in our DFT code, 6 runs (94 atoms): 59 to 132 s each on 8 vCPUs (AMD EPYC, Intel Xeon).", "one route's r²SCAN+rVV10 relaxations and elastic bands in our DFT code, with starts and steps from PET-MAD, 3 runs (94 atoms): 1,240 to 8,684 s each on 8 vCPUs (AMD EPYC, Intel Xeon).", "a search for paths with PET-MAD, and its r²SCAN+rVV10 saddles in our DFT code, 2 runs (94 atoms): 2,256 to 2,520 s each on 16 vCPUs (AMD EPYC).", "r²SCAN+rVV10 single points in our DFT code, with a search for lower electronic states and Bader charges (94 atoms): 2,307 s on 8 vCPUs (AMD EPYC).", "the phases, bands and saddle relaxed again in r²SCAN, in our DFT code, with steps from PET-MAD (94 atoms): 3,956 s on 8 vCPUs (AMD EPYC).", "tighter r²SCAN relaxations of the phases in our DFT code (94 atoms): 433 s on 8 vCPUs (Intel Xeon).", "r²SCAN single points in our DFT code, with a search for lower electronic states (94 atoms): 759 s on 8 vCPUs (AMD EPYC 9755).", "the phases, bands and saddle relaxed again in PBEsol, in our DFT code, with steps from PET-MAD (94 atoms): 6,477 s on 8 vCPUs (AMD EPYC 9755).", "tighter PBEsol relaxations of the phases in our DFT code (94 atoms): 240 s on 8 vCPUs (AMD EPYC 9755).", "PBEsol single points in our DFT code, with a search for lower electronic states (94 atoms): 355 s on 8 vCPUs (AMD EPYC 9755).", "the phases, bands and saddle relaxed again in LDA, in our DFT code, with steps from PET-MAD (94 atoms): 3,888 s on 8 vCPUs (AMD EPYC 9755).", "tighter LDA relaxations of the phases in our DFT code (94 atoms): 136 s on 8 vCPUs (AMD EPYC 9755).", "LDA single points in our DFT code, with a search for lower electronic states (94 atoms): 279 s on 8 vCPUs (AMD EPYC 9755).", "HSE06 single points in our DFT code, with a search for lower electronic states (94 atoms): 173 s on one H100.", "r²SCAN+rVV10 single points in our DFT code, with a search for lower electronic states and Berry phases (94 atoms): 3,065 s on 8 vCPUs (Intel Xeon).", "r²SCAN single points in our DFT code, with a search for lower electronic states and Berry phases (94 atoms): 2,117 s on 8 vCPUs (AMD EPYC 9755).", "PBEsol single points in our DFT code, with a search for lower electronic states and Berry phases (94 atoms): 877 s on 8 vCPUs (AMD EPYC 9755).", "LDA single points in our DFT code, with a search for lower electronic states and Berry phases (94 atoms): 456 s on 8 vCPUs (AMD EPYC 9755)."]}